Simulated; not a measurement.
{"formula": "Pd7Pt5", "space_group": "C2/m", "property": "orbital make-up of the electronic states", "method": {"name": "r²SCAN, with Löwdin's projections of the states", "program": "our DFT code", "known_error": "In our tests on 61 crystals, our DFT code and VASP agreed within 0.05 eV on a centre and 1 point on a share nine times in ten, but another choice of orbitals often changes a share by 10 to 60% of itself, and typically moves a centre by 0.1 eV, or by 0.3 for an early metal's d and 0.7 for a metal's p."}, "notes": ["Our DFT code projects the states on free atoms' orbitals, made orthogonal by Löwdin's method, and our own script averages over energy, so counts and shares are approximate.", "A shell's centre is the mean energy of the middle 80% of its filled states, over all its element's atoms, and its marks are the means around their 10% and 90% points. Its count includes its share of the bonds, so a formally empty shell has one too.", "Energies are from the Fermi level, and states are counted down to −12 eV. A shell may have gaps between its marks, so its centre is a mean and needn't be a level. Weight in a distant band can pull a mark far out, and the centre too.", "Densities of states are of both spins, and are converged to about 5%, except beside narrow peaks and in dips. Those at the Fermi level are averaged over about 0.1 eV, so beside a steep edge they take in its tail.", "The rest of the states lies in shells that aren't named, such as most elements' outer s, or in no orbital, as between the atoms. Most metals' empty p shells aren't projected on, so their neighbours' counts and shares take in part of that weight.", "These states are calculated without spin–orbit coupling, which would split Pt 5d."], "caution": "The crystal's structure or ground state is in some doubt; see the notes after the results.", "values": {"filled_shells": {"Pd 4d": {"electrons_per_atom": 9.2, "centre_eV": -2.73, "lower_mark_eV": -5.1, "upper_mark_eV": -0.7}, "Pt 5d": {"electrons_per_atom": 8.9, "centre_eV": -3.07, "lower_mark_eV": -5.3, "upper_mark_eV": -0.7}}, "states_at_the_fermi_level_per_eV_per_atom": 1.38, "mean_states_per_eV_per_atom_in_ranges_from_the_fermi_level": {"−1.5 to 0 eV": 1.81, "−0.3 to 0 eV": 1.34, "0 to 0.3 eV": 1.25, "0 to 1.5 eV": 0.52}, "shares_at_the_fermi_level_percent": {"Pd 4d": 53, "Pt 5d": 41, "the rest": 6}, "states_at_the_fermi_level_per_eV_per_atom_of_its_element": {"Pd 4d": 1.25, "Pt 5d": 1.36}}, "structure": {"cell": {"a": 8.293, "b": 4.692, "c": 9.784, "beta": 106.41}, "sites": [["Pd", "2a", 0, 0, 0], ["Pd", "4i", 0.0827, 0, 0.7497], ["Pd", "4i", 0.1666, 0, 0.4979], ["Pd", "4i", 0.414, 0, 0.7515], ["Pt", "2d", 0, 0.5, 0.5], ["Pt", "4i", 0.2559, 0, 0.2534], ["Pt", "4i", 0.3323, 0, 0.0023]], "relaxed_in": "r²SCAN", "starting_structure": "a calculated one from the Alexandria database"}, "ground_state": {"method": "r²SCAN", "program": "our DFT code", "energy_above_hull_meV_per_atom": 56, "magnetic_order": "none"}, "notes_on_the_results": {"notes": ["Within 1.5 eV of the Fermi level the density of states, per eV and atom and averaged over about 0.1 eV, is highest (3.14) at −1.30 eV. It stays above half of that from −1.88 to −0.78 eV, which reaches beyond those 1.5 eV. Within 1.5 eV of the Fermi level it is lowest (0.23) at +0.95 eV.", "The remaining notes are on the crystal's structure and ground state.", "Another structure of this formula, one from Alexandria in space group Cm, lies 41 meV per atom below the crystal."]}, "run_times": {"this_property": ["Our DFT code, r²SCAN single point with density of states (12 atoms, 9×9×9 k-mesh, 17×17×17 k-mesh for the density of states): 3.4 min on 16 vCPUs (Intel Xeon)."]}}